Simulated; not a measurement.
{"formula": "KTl2MoF6", "space_group": "Fm-3m", "property": "effective masses", "method": {"name": "r²SCAN+U without spin–orbit coupling or phonons, as the bare bands' conductivity masses, averaged over each edge's carriers at 300 K", "program": "The DFT code and BoltzTraP2 26.3.1"}, "notes": ["The distance to the next band is the least at one k-point, among the states within 0.1 eV of the edge.", "A density-of-states mass is that of one band with both spins which would hold as many carriers.", "Spin–orbit coupling on its heavy atoms can change the masses markedly.", "The moments are held in their order, which a real crystal may have lost at 300 K. Another order, even of nearly the same energy, can halve or double a heavy mass.", "These masses can depend strongly on the U, and with the same U two codes differed by a quarter in one of our tests. Real carriers in such a crystal may hop as small polarons, which are left out.", "The remaining notes are on the crystal's structure and ground state.", "The gap in r²SCAN+U may be too narrow, but a U on Mo or W can also open a gap in a crystal that is really a metal.", "r²SCAN+U can choose the wrong magnetic order, or give one to a crystal that really has none."], "caution": "Some of these results are doubtful; see the notes after them.", "values": {"electron_mass_mₑ": 0.53, "electron_density_of_states_mass_mₑ": 0.77, "effective_density_of_conduction_states_at_300_K_per_cm3": 1.7e+19, "conduction_bottom_at": "X", "distance_to_the_next_conduction_band_of_its_spin_eV": 0.9, "distance_to_the_conduction_bottom_of_the_other_spin_eV": 0.08, "hole_mass_mₑ": 15, "hole_density_of_states_mass_mₑ": 24, "effective_density_of_valence_states_at_300_K_per_cm3": 2.9e+21, "valence_top_at": "X", "distance_to_the_next_valence_band_of_its_spin_eV": 0.0, "distance_to_the_valence_top_of_the_other_spin_eV": 2.67}, "structure": {"cell": {"a": 9.056}, "sites": [["K", "4a", 0, 0, 0], ["Tl", "8c", 0.25, 0.25, 0.25], ["Mo", "4b", 0.5, 0.5, 0.5], ["F", "24e", 0.2731, 0, 0]], "relaxed_in": "r²SCAN+U (U = 2.7 eV on Mo)", "starting_structure": "a measured one from the Crystallography Open Database"}, "ground_state": {"method": "r²SCAN+U", "program": "dft", "energy_above_hull_meV_per_atom": 14, "magnetic_order": "ferromagnetic", "kind_of_order_is_decided_in_this_method": false}, "notes_on_the_results": {"notes": ["Two bands of one spin meet at the valence top.", "The remaining notes are on the crystal's structure and ground state.", "The magnetic order is undecided, since the lowest states are too close to rank with confidence."], "on_the_method": {"known_error": "We have no test on magnets or on bands as narrow as its holes', whose masses depend strongly on the functional and the U, and whose real carriers often hop as small polarons."}}, "run_times": {"this_property": ["r²SCAN+U single point with band energies, 2 runs (10 atoms, 6×6×6 k-mesh, spin-polarised): 11 s (bands at 1 k-point) and 14 s (bands at 20 k-points) on 4 vCPUs (AMD EPYC).", "r²SCAN+U single point with band energies, 5 runs (10 atoms, 6×6×6 k-mesh, spin-polarised): from 8 s (bands at 83 k-points) to 25 s (bands at 320 k-points) on 16 vCPUs (AMD EPYC), summing to 68 s.", "BoltzTraP2, band interpolation and Boltzmann transport (10 atoms, 5 bands, 221 irreducible k-points): 10 s on 4 vCPUs (AMD EPYC).", "Together these used 20 vCPU-minutes."]}}